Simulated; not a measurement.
{"formula": "Li2MgBr4", "space_group": "Cmmm", "property": "point defect", "of": {"defect": "Mg on Li's site"}, "method": {"name": "HSE06 supercell at one k-point, with the atoms held where r²SCAN left them after a search in PBEsol, and corrected for its size", "program": "VASP 6.6.1, with our DFT code for the band gap and the permittivities, and pydefect 0.10.1 for the correction"}, "notes": ["Charges from +1 to −3 were calculated, in a supercell of 56 atoms whose images lie 11.0 Å apart. There, at one mean-value k-point, away from Γ, VASP relaxed 19 defect structures with PBEsol, and then, with r²SCAN, the best at each charge that the defect held. A relaxation stops, often at its first step in the second functional, once it is predicted to gain under 4 meV more in the first or 8 meV in the second, and that gain is counted. One that runs out of steps may have up to 50 meV left. The size correction (after Kumagai and Oba) uses a static permittivity of 9.3 to 10.4 by axis.", "This Mg has its usual valence at a charge of +1, so at −1 the last electrons may be trapped on the host's atoms beside it, or lie in its own 3s shell. Only the nearest neighbours are listed, so longer bonds may be left out.", "The remaining notes are on the crystal's structure and ground state.", "The gap of a halide in r²SCAN is typically 25 to 35% too narrow, by our tests."], "caution": "Some of these results are doubtful; see the notes after them.", "values": {"host_band_gap_eV": 5.8, "stable_charges": null, "transition_levels": [{"charges": "+1/-1", "above_valence_band_eV": null, "below_conduction_band_eV": null}]}, "structure": {"cell": {"a": 7.791, "b": 11.025, "c": 3.864}, "sites": [["Li", "4e", 0.25, 0.25, 0], ["Mg", "2c", 0.5, 0, 0.5], ["Br", "4g", 0.2615, 0, 0], ["Br", "4j", 0, 0.2579, 0.5]], "relaxed_in": "r²SCAN", "starting_structure": "a calculated one from the Materials Project"}, "ground_state": {"method": "r²SCAN", "program": "our DFT code", "energy_above_hull_meV_per_atom": 2, "magnetic_order": "none"}, "notes_on_the_results": {"notes": ["VASP then ran HSE06 on three of the defect's structures and on the perfect cell, with the atoms held. Those are the states that were stable in r²SCAN or might become so, and the hybrid hasn't tested any other charge. The valence-band top is the perfect cell's highest level, moved by r²SCAN's step from its k-point to the true top, and the gap of 5.8 eV is HSE06's by our DFT code.", "As the Fermi level rises through the gap, the defect's charge seems to go from +1 to −1. (+1/−1) isn't settled: at a charge of 0, the study in r²SCAN, with self-interaction taken out, traps its electron, and the hybrid binds it less than that study does, and by under 0.6 eV if at all, on a structure from that study. Whatever that state's energy, the charges +1 and −1 cross 5.36 eV above the valence-band top and 0.44 eV below the conduction-band bottom, so the donor level is at least that deep. The charge of −1 may not be stable at all, since the state at a charge of 0 may lie lower.", "Counting from the valence-band top, the study from r²SCAN's energies, in the same gap, has (+1/0) at 4.86 eV. That study's energy at a charge of 0 isn't plain r²SCAN's, whose self-interaction tends to spread a carrier. The trapped electron's energy is taken from its orbital, as calculated in the same structure without that carrier. Not all of that study's levels are settled.", "At a charge of +1, it has 6 Br at 2.68 Å, where Li had 6 Br at 2.75 Å. At a charge of −1, it has 1 Mg at 2.84 Å, 6 Br at 2.89 to 3.32 Å and 1 Li at 3.23 Å, where Li had 6 Br at 2.75 Å, and lies 0.6 Å off the site, and 2 Br atoms have moved 0.7 to 0.8 Å away from the defect's site.", "With self-interaction taken out, the study in r²SCAN traps an electron 0.94 eV from the conduction-band bottom, at a charge of 0. Methods can differ by half an eV or more on such a carrier, even on one structure.", "These further numbers aren't settled. A state at a charge of 0 isn't counted, since a carrier is bound less than in r²SCAN with its self-interaction taken out. If it is counted, then by HSE06's own states, at +1, 0 and −1, the metastable (+1/0) lies 0.39 eV below the conduction-band bottom.", "No starting structure put a second electron into the first one's distortion, so a state with two may lie lower than any here, which would deepen its level or add one.", "HSE06 often makes so wide a gap too narrow, by a few tenths of an eV or, in the widest, by over 2 eV, so levels may lie further from one edge or both than is given, and one just inside the true gap may be missed.", "The remaining notes are on the crystal's structure and ground state.", "Learned potentials relaxed some other structures of this formula and put them higher, and DFT didn't calculate them, so one may still be lower."], "on_the_method": {"known_error": "This sort of defect wasn't checked systematically, but donors' levels deeper than 0.1 eV were 0.3 eV from measured ones on average, and anion vacancies' 0.5 eV."}}, "run_times": {"this_property": ["Our DFT code, r²SCAN single point (7 atoms, 54 k-points): 5 s on 4 vCPUs (Intel Xeon).", "Our DFT code, HSE06 single point with band energies (7 atoms, 45 k-points, bands at 1 k-point): 10 s on 16 vCPUs (Intel Xeon).", "Our DFT code, r²SCAN single point with band energies (7 atoms, 128 k-points, bands at 4 k-points): 6 s on 4 vCPUs (Intel Xeon).", "Our DFT code, r²SCAN DFPT Γ-point phonons, permittivity and Born charges with their ground state (7 atoms, 54 k-points, further k-points of its own for the field's response): 15 s on 16 vCPUs (AMD EPYC).", "pydefect, finite-size charge corrections, 28 runs: 2 to 5 s each on 4 vCPUs, summing to 71 s.", "Its runs, timed or not, include those on the perfect crystal, and the semilocal search for the defect's structures."]}}